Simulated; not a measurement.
{"reaction": "Hf(nPr)Cl3 → HfCl3 + nPr", "what": "Loss of nPr from trichloro(propyl)hafnium as a radical, in the gas", "ligands": {"nPr": "propyl"}, "about": "Each species is calculated as one uncharged molecule in vacuum, in its lowest form found, whatever its form in a real solid, liquid or vapour. Molecules are chosen to fill series, and some have never been made.", "series": ["Loss of nPr from M(nPr)Cl3 as a radical, in the gas", "Loss of X from HfCl3X as a radical, in the gas", "Loss of nPr from Hf(nPr)Z3 as a radical, in the gas"], "method": {"program": "The DFT code, in Gaussian basis sets, with all electrons and scalar relativity (X2C).", "structures": "Shapes, conformers and spins were searched with the learned potential OrbMol-v2. The lowest few of each spin were then relaxed in PBE0-D3(BJ), which also gave the harmonic vibrations. That used x2c-TZVPPall on C and H, and the energies' basis on other atoms.", "energies": "Single points on those structures, each with a search for lower electronic states, in x2c-TZVPPall (quadruple zeta from K on) with added diffuse functions, and with no counterpoise correction. Open shells are unrestricted, and so is a singlet where that lowers it. Each species has the spin that is lowest in ωB97M-V, which is the main method. ωB97M(2) is a double hybrid. Its second-order term can fail badly for a partly filled d shell, above all in the first row.", "CCSD(T)": "On restricted Hartree–Fock orbitals, in x2c-TZVPPall, plus MP2's change on going to x2c-QZVPPall with added diffuse functions. Hf to Hg instead have cc-pwCVTZ-PP and cc-pwCVQZ-PP, with core potentials. The valence is correlated, with any shells just under it, and the rest is frozen. It isn't extrapolated to a complete basis.", "thermal_terms": "An ideal gas at 1 bar, of rigid rotors with PBE0-D3(BJ)'s unscaled harmonic vibrations. The entropy of modes under about 100 cm⁻¹ is damped by Grimme's formula. Only one conformer counts, so entropies and free energies of floppy molecules are rough. All the methods share these terms, and the spin–orbit shift.", "charges_and_bond_orders": "Intrinsic charges and spin populations come from the DFT code's own form of intrinsic atomic orbitals, and bond orders are Wiberg–Mayer indices in similar orbitals.", "spin_orbit_coupling": "Its shift is that of self-consistent two-component PBE0, in a triple-zeta basis with spin–orbit core potentials on heavy atoms. A light degenerate radical has its first-order lowering instead, and a free F, Cl or Br atom has its hydride's shift plus that lowering (an atom's from the DFT code's built-in PBE atom)."}, "check_against_measurements": "This reaction counts as unchecked, as the check had too few cases like it. On 30 measured transition metals' bond enthalpies (nearly all to F, Cl or methyl, and none of them to Zr or Hf), ωB97M-V is off by a mean of 18 kJ/mol (4.8%), and passes the marks that were set beforehand.", "check_of_the_search": "Of 139 random reactions that were searched again, with 2.5 times the effort and other random starts, 0 of 263 species and 2 of 32 saddles came out over 4 kJ/mol lower. The largest fall in a barrier was 41 kJ/mol (13%). The reaction enthalpies moved by a mean of 0.1 kJ/mol (0.04%). That leaves out 1 whose repeat hadn't ended.", "products_less_reactants": {"enthalpy_at_298_K_kJ_per_mol": {"ωB97M-V": 306.4, "PBE0-D3(BJ)": 297.1, "r²SCAN-D4": 286.0, "ωB97M(2)": 310.9, "CCSD(T)": 306.4}, "agreement": "The 5 values agree on its sign. They span 25 kJ/mol, or 8% of ωB97M-V's.", "its_parts_kJ_per_mol": {"ωB97M-V electronic energy": 316.1, "spin–orbit shift": -0.3, "PBE0-D3(BJ) zero-point energy": -10.8, "heating to 298 K": 1.4}, "PBE0-D3(BJ)_entropy_at_298_K_J_per_mol_K": 180, "ωB97M-V_Gibbs_energy_at_1_bar_kJ_per_mol": {"298 K": 253, "500 K": 215, "700 K": 177}, "D3(BJ)_dispersion's_part_of_PBE0's_value_kJ_per_mol": 13.6}, "the_broken_bond_in_PBE0-D3(BJ)": {"ligand": "nPr", "distances_Å": {"Hf–C": 2.162}, "bond_order": 0.91, "relaxed_force_constant_N_per_m": 215, "ligand's_intrinsic_charge_e": -0.3, "ligand's_Bader_charge_e": -0.46, "electronic_energy_to_part_the_unrelaxed_fragments_kJ_per_mol": 356, "their_relaxation_afterwards_kJ_per_mol": {"the rest": -14, "the ligand": -36}}, "ceilings_on_the_rate": {"method": "A rough ceiling, as no path was searched: the equilibrium constant, times the rate at which the two products would rejoin if every collision of hard spheres 5 Å across did so, and at most kT/h. A barrier to rejoining, a change of spin or the need to line up makes the real rate lower, perhaps by powers of ten. It's the forward rate alone, in the high-pressure limit, so a small molecule at a reactor's pressure can be far slower, and a surface far faster. The rates aren't checked against measurements, and an error of 10 kJ/mol changes one 8-fold at 300 °C. The methods share their entropies, whose error can be tenfold too, and isn't in the spread.", "200 °C": {"log10_of_the_rate_per_s": {"ωB97M-V": -14.5, "PBE0-D3(BJ)": -13.4, "r²SCAN-D4": -12.2, "ωB97M(2)": -15.0, "CCSD(T)": -14.5}, "spread_across_methods_in_powers_of_ten": 2.7, "in_ωB97M-V": {"set_by": "the products' parting", "ΔH_kJ_per_mol": 305, "log10_of_the_prefactor_of_exp(−ΔH/RT)_per_s": 19.2}}, "300 °C": {"log10_of_the_rate_per_s": {"ωB97M-V": -8.6, "PBE0-D3(BJ)": -7.7, "r²SCAN-D4": -6.7, "ωB97M(2)": -9.0, "CCSD(T)": -8.6}, "spread_across_methods_in_powers_of_ten": 2.3, "in_ωB97M-V": {"set_by": "the products' parting", "ΔH_kJ_per_mol": 304, "log10_of_the_prefactor_of_exp(−ΔH/RT)_per_s": 19.2}}, "400 °C": {"log10_of_the_rate_per_s": {"ωB97M-V": -4.4, "PBE0-D3(BJ)": -3.7, "r²SCAN-D4": -2.8, "ωB97M(2)": -4.8, "CCSD(T)": -4.4}, "spread_across_methods_in_powers_of_ten": 1.9, "in_ωB97M-V": {"set_by": "the products' parting", "ΔH_kJ_per_mol": 303, "log10_of_the_prefactor_of_exp(−ΔH/RT)_per_s": 19.1}}}, "species": [{"species": "Hf(nPr)Cl3", "name": "trichloro(propyl)hafnium", "formula": "C3H7Cl3Hf", "spin": "singlet", "starts_relaxed": {"by the learned potential": 24, "by DFT, until clearly higher": 3}, "in_PBE0-D3(BJ)": {"bonds_to_the_centre": [{"ligand": "nPr", "count": 1, "distances_Å": {"Hf–C": 2.162}, "bond_order": 0.91, "relaxed_force_constant_N_per_m": 215, "ligand's_intrinsic_charge_e": -0.3}, {"ligand": "Cl", "count": 3, "distances_Å": {"Hf–Cl": 2.316}, "bond_order": 1.06, "relaxed_force_constant_N_per_m": 247, "ligand's_intrinsic_charge_e": -0.33}], "angles_degrees": {"C–Hf–Cl": [105], "Cl–Hf–Cl": [113, 114]}, "centre's_charge_e": {"intrinsic": 1.29, "Bader": 2.36}, "dipole_moment_D": 1.47, "highest_filled_level_eV": -7.92, "orbital_gap_eV": 6.26, "zero_point_energy_kJ_per_mol": 250.7, "entropy_at_298_K_J_per_mol_K": 454, "strongest_harmonic_infrared_bands_[cm⁻¹,km/mol]": [[387, 156], [549, 26], [1065, 20], [3042, 36], [3119, 63]], "atoms_Å": "Hf 0.000 0.000 0.000; C -0.152 -2.014 4.061; C 0.168 -1.762 2.594; C -0.409 -0.442 2.076; H -1.232 -2.049 4.222; H 0.251 -1.216 4.689; H 0.271 -2.960 4.405; H 1.255 -1.768 2.458; H -0.215 -2.593 1.995; H -0.028 0.403 2.669; H -1.502 -0.425 2.203; Cl -1.026 2.038 -0.398; Cl 2.311 0.082 -0.142; Cl -0.950 -1.756 -1.174"}}, {"species": "HfCl3", "name": "hafnium trichloride", "formula": "Cl3Hf", "spin": "doublet", "⟨S²⟩_in_ωB97M-V": 0.751, "starts_relaxed": {"by the learned potential": 16, "by DFT, until clearly higher": 5}, "in_PBE0-D3(BJ)": {"bonds_to_the_centre": [{"ligand": "Cl", "count": 3, "distances_Å": {"Hf–Cl": 2.307}, "bond_order": 1.06, "relaxed_force_constant_N_per_m": 251, "ligand's_intrinsic_charge_e": -0.33}], "angles_degrees": {"Cl–Hf–Cl": [120]}, "centre's_charge_e": {"intrinsic": 1.0, "Bader": 1.93}, "centre's_intrinsic_spin_population": 1.05, "dipole_moment_D": 0.0, "highest_filled_level_eV": -6.13, "orbital_gap_eV": 3.63, "zero_point_energy_kJ_per_mol": 8.3, "entropy_at_298_K_J_per_mol_K": 347, "strongest_harmonic_infrared_bands_[cm⁻¹,km/mol]": [[393, 173]], "atoms_Å": "Hf 0.000 0.000 0.000; Cl 0.525 -2.243 0.124; Cl -2.089 0.659 -0.722; Cl 1.567 1.585 0.594"}}, {"species": "nPr", "name": "propyl radical", "formula": "C3H7", "smiles": "[CH2]CC", "spin": "doublet", "⟨S²⟩_in_ωB97M-V": 0.753}], "run_times": ["search over shapes, conformers and spins, with the learned potential OrbMol-v2, 3 runs (4 to 14 atoms): 13 to 67 s each on 4 vCPUs (AMD EPYC).", "PBE0-D3(BJ) relaxations and vibrations, in the DFT code (14 atoms): 461 s on 8 vCPUs (AMD EPYC).", "single points in four functionals, with PBE0's charges and bond orders, in the DFT code (14 atoms): 142 s on 8 vCPUs (AMD EPYC).", "PBE0-D3(BJ) relaxations and vibrations, in the DFT code, 2 runs (4 to 10 atoms): 15 to 500 s each on 4 vCPUs (AMD EPYC).", "single points in four functionals, with PBE0's charges and bond orders, in the DFT code, 2 runs (4 to 10 atoms): 35 to 69 s each on 4 vCPUs (AMD EPYC).", "PBE0 single points without and with spin–orbit coupling, in the DFT code (14 atoms): 22 s on 8 vCPUs (AMD EPYC).", "CCSD(T) in a triple-zeta basis, and MP2 in a quadruple-zeta one, in the DFT code (14 atoms): 541 s on 16 vCPUs (AMD EPYC).", "PBE0 single points without and with spin–orbit coupling, in the DFT code, 2 runs (4 to 10 atoms): 13 to 28 s each on 4 vCPUs (AMD EPYC).", "CCSD(T) in a triple-zeta basis, and MP2 in a quadruple-zeta one, in the DFT code, 2 runs (4 to 10 atoms): 22 to 118 s each on 8 vCPUs (AMD EPYC).", "PBE0-D3(BJ) single points of the two unrelaxed fragments, in the DFT code (4 atoms): 20 s on 4 vCPUs (AMD EPYC)."]}